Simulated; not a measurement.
{"formula": "NaScO2", "space_group": "R-3m", "property": "effective masses", "method": {"name": "r²SCAN without spin–orbit coupling or phonons, as the bare bands' conductivity masses, averaged over each edge's carriers at 300 K", "program": "The DFT code and BoltzTraP2 26.3.1", "known_error": "In our tests against HSE06 with spin–orbit coupling, r²SCAN's mean masses were 8% off for the electrons of 12 semiconductors and 13% off for the holes of nine, which were mostly too light."}, "notes": ["A carrier's mass is the harmonic mean over directions.", "The distance to the next band is the least at one k-point, among the states within 0.1 eV of the edge.", "Coordinates of k are in the reciprocal axes of the conventional cell.", "The remaining notes are on the crystal's structure and ground state.", "The gap in r²SCAN is typically 20 to 30% too narrow, by our tests."], "caution": "The crystal's structure or ground state is in some doubt; see the notes after the results.", "values": {"electron_mass_mₑ": 1.2, "electron_masses_by_direction_mₑ": {"in the ab plane": 1.1, "along c": 1.7}, "electron_density_of_states_mass_mₑ": 2.8, "effective_density_of_conduction_states_at_300_K_per_cm3": 1.1e+20, "conduction_bottom_at": "zone-boundary point k = (0, 0.5, 1)", "distance_to_the_next_conduction_band_eV": 1.92, "hole_mass_mₑ": 1.8, "hole_masses_by_direction_mₑ": {"in the ab plane": 1.3, "along c": 7.2}, "hole_density_of_states_mass_mₑ": 4.2, "effective_density_of_valence_states_at_300_K_per_cm3": 2.1e+20, "valence_top_at": "Γ", "distance_to_the_next_valence_band_eV": 0.0}, "structure": {"cell": {"a": 3.156, "c": 16.187}, "sites": [["Na", "3a", 0, 0, 0], ["Sc", "3b", 0, 0, 0.5], ["O", "6c", 0, 0, 0.2349]], "relaxed_in": "r²SCAN", "starting_structure": "a measured one from the Crystallography Open Database"}, "ground_state": {"method": "r²SCAN", "program": "dft", "energy_above_hull_meV_per_atom": 0, "magnetic_order": "none"}, "notes_on_the_results": {"notes": ["Two bands meet at the valence top.", "The remaining notes are on the crystal's structure and ground state.", "Learned potentials relaxed some other structures of this formula and put them higher, and DFT didn't calculate them, so one may still be lower."]}, "run_times": {"this_property": ["r²SCAN single point with band energies, 5 runs (4 atoms, 196 k-points): from 5 s (bands at 132 k-points) to 7 s (bands at 320 k-points) on 4 vCPUs (AMD EPYC), summing to 30 s.", "BoltzTraP2, band interpolation and Boltzmann transport (4 atoms, 4 bands, 628 irreducible k-points): 15 s on 4 vCPUs (Intel Xeon).", "Together these used 3.0 vCPU-minutes."]}}